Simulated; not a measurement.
{"formula": "Sc4CoGa12", "space_group": "Im-3m", "property": "optical response and colour of a metal", "method": {"name": "r²SCAN", "program": "dft", "known_error": "In our tests on 21 metals, its reflectance near 633 nm missed the measured one by 4 percentage points in the median, but by 19 to 28 in copper, TiN and AuAl₂, and in an earlier test by 38 in VN."}, "notes": ["The spectrum is that of independent particles, without local fields or spin–orbit coupling. The free electrons' damping isn't calculated, but taken as 0.1 eV. The transitions between bands are smeared by 0.1 eV, and their lifetimes, which would smooth peaks and dips, are left out.", "A reflectance is a flat surface's at normal incidence, and the colour is that of its mirror reflection in daylight. They and ε are means over polarisations. The film is free-standing and has that mean ε, and the sunlight is AM1.5G. The sphere is far smaller than the wavelength, and a value for a range is a mean over photon energy. The dip is the lowest clear local minimum from 390 to 750 nm, and its place is only rough.", "The lowest plasmon is taken as the first energy at which ε₁ rises through zero with an ε₂ under 2, or under 5 if that zero is sharp. The strongest peak of energy loss can lie far higher. Over 8 eV ε₁ often grazes zero, so the plasmon can be many eV wide, and another zero could have counted. Its energy hasn't been tested against measurement.", "The remaining notes are on the crystal's structure and ground state.", "r²SCAN puts the magnetic metals Cr, Fe and Co too low in energy beside many of their compounds, so one that has been made can seem unstable, most of all where that element is among its competing phases."], "values": {"unscreened_plasma_energy_of_free_electrons_eV": 3.79, "lowest_plasmon_eV": 14.74, "interband_onset_eV": null, "reflectance_percent": {"450 nm": 57, "550 nm": 58, "633 nm": 57, "650 nm": 57}, "permittivity_at_633_nm": {"ε1": -0.42, "ε2": 25}, "dip_in_reflectance": {"wavelength_nm": 460, "reflectance_percent": 56}, "interband_ε2": {"0.5 eV": 101, "0.75 eV": 58, "1 eV": 61, "1.25 eV": 50, "1.5 eV": 29, "2 eV": 25, "3 eV": 21, "5 eV": 11}, "plasmonic_quality_−ε1/ε2_at_633_nm": 0.02, "colour_CIELAB": {"L*": 80, "a*": 0, "b*": 1, "C*": 1}, "sunlight_absorbed_by_an_opaque_piece_percent": 36, "daylight_through_a_10_nm_film_percent": 18, "absorption_of_a_small_sphere_in_water_um2_per_um3": {"400 to 700 nm": 11, "700 to 1350 nm": 3.9}, "mean_interband_ε2_from_800_to_2500_nm": 56}, "structure": {"cell": {"a": 8.238}, "sites": [["Sc", "8c", 0.25, 0.25, 0.25], ["Co", "2a", 0, 0, 0], ["Ga", "12d", 0.25, 0, 0.5], ["Ga", "12e", 0.2826, 0, 0]], "relaxed_in": "r²SCAN", "starting_structure": "a calculated one from the Alexandria database"}, "ground_state": {"method": "r²SCAN", "program": "dft", "energy_above_hull_meV_per_atom": 15, "magnetic_order": "none"}, "notes_on_the_results": {"notes": ["The mean ε₁ first rises through zero at 0.87 eV, but with an ε₂ of 52 that is too damped to count as a plasmon. The lowest zero that is sharp, or has little loss, is the plasmon at 14.74 eV.", "The mean ε₂ of the transitions between bands is already over 1 at 0.3 eV, the lowest energy that is looked at, so no onset is given. A clear window, in which it stays under 1 just above the plasmon, is looked for only where the plasmon lies under 5 eV.", "The absorption of a small sphere of it in water has no strong, clear peak between 0.5 and 5 eV, but rises to 46 μm² per μm³ by 5 eV. The sphere's plasmon needs ε₁ near −3.5 and a small ε₂."]}, "run_times": {"this_property": ["r²SCAN single point with independent-particle optics (17 atoms, 6×6×6 k-mesh, 218 bands, k·p interpolation between the k-points): 2.0 min on 4 vCPUs (AMD EPYC)."]}}